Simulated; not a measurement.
{"material": "amorphous Hf₀.₅Nb₀.₅O₁.₃₇N₀.₅₉ on GaN", "family": "amorphous insulators on GaN and silicon carbide", "design": {"channel": "GaN", "host": "Nb", "guest": "Hf", "share": 0.5, "nitrogen": 0.3}, "what": "one cell of amorphous Hf₀.₅Nb₀.₅O₁.₃₇N₀.₅₉", "formula": "Hf17Nb17N19O48", "method": "Quenched from the melt with the learned potential PET-MAD, which also gave the vibrations, and relaxed with its cell in r²SCAN (our DFT code). The gap with vibrations is from one snapshot, so its difference from the gap at rest is noisy. A gap is at Γ. It passes over one filled level for every 20 anions, and up to as many empty ones that are spread over fewer than ten atoms. The optical permittivity is from r²SCAN in VASP.", "check_against_measurements": {"summary": "Barriers for holes were compared with 18 photoemission values from three groups, mostly of simple oxides on GaN. A change of insulator within one group's values was 0.63 eV off, against 1.03 eV for predicting no change, but among the metal oxides alone it was hardly better than predicting no change. Barriers for electrons failed the same check (1.6 eV off, no better than no change), and oxynitrides, the interface's own dipole and the other properties are unchecked.", "properties": {"barrier for holes": {"bar": "missed, with an error in a change of 0.63 eV, where 0.5 was allowed and predicting no change gives 1.03", "least_change_taken_as_resolved": "0.65 eV"}}, "failed": {"barrier for electrons": "an error in a change of 1.63 eV, against a bar of 0.50 and 1.60 for predicting no change"}}, "known_limit": "Against 12 measured cases on GaN and SiC, ten of this method's conduction edges were within about 0.8 eV, as often high as low. MgO's was about 3 eV too low, and that of an oxide of Al and Ti 1.5 eV too high. So a change in the barrier for electrons between insulators was no better than predicting none.", "caveats": ["By our own rule, a cell is partly crystallised if its cations' strongest Bragg peak is over half a perfect crystal's. Glassy ones have 0.15 to 0.4 of it, and some lie between.", "The hybrid's gaps of these glasses can miss those of real films by about 2 eV either way. Silica's is 9.9 eV against a measured 8.9 (Afanas'ev and Stesmans, 2000), and MgO's barriers on GaN are 2.3 eV for holes and 0.1 for electrons, against a measured 1.2 and 2.8 (Supardan and colleagues, 2019)."], "quench_ps": 14.1, "partly_crystallised": false, "gap_ev": {"r2scan": 2.51, "hse06": 3.324, "dielectric_dependent_pbe0": 3.55, "dielectric_dependent_pbe0_with_vibrations": 3.394}, "cations": {"Hf": {"anions_around": 6.176, "median_bond_angstrom": 2.13}, "Nb": {"anions_around": 5.882, "median_bond_angstrom": 2.029}}, "largest_force_left_ev_angstrom": 0.062, "structure_from_learned_potential": {"lattice_angstrom": [[11.058, 0.0, 0.0], [0.0, 11.058, 0.0], [0.0, 0.0, 11.058]], "sites_fractional": [["O", 0.2134, 0.9589, 0.1375], ["Hf", 0.8057, 0.4564, 0.0449], ["Hf", 0.371, 0.1192, 0.8449], ["Hf", 0.7525, 0.1131, 0.4796], ["O", 0.0675, 0.152, 0.0229], ["O", 0.8754, 0.3361, 0.7391], ["O", 0.5492, 0.1437, 0.4971], ["Hf", 0.5522, 0.8337, 0.696], ["Hf", 0.6454, 0.0788, 0.2078], ["Nb", 0.7463, 0.7055, 0.8361], ["O", 0.8873, 0.5956, 0.119], ["N", 0.9756, 0.5806, 0.6379], ["Hf", 0.7969, 0.9827, 0.9837], ["Nb", 0.5247, 0.8941, 0.9634], ["O", 0.4767, 0.0632, 0.997], ["O", 0.3739, 0.1637, 0.6691], ["O", 0.5219, 0.9435, 0.2724], ["O", 0.5561, 0.1967, 0.8251], ["Nb", 0.0609, 0.2185, 0.4234], ["N", 0.364, 0.2757, 0.9591], ["Nb", 0.5559, 0.2463, 0.9966], ["Hf", 0.4933, 0.319, 0.5375], ["O", 0.0548, 0.899, 0.9848], ["O", 0.6917, 0.4488, 0.1991], ["N", 0.0952, 0.2079, 0.2558], ["O", 0.6766, 0.9186, 0.5829], ["O", 0.075, 0.9214, 0.7153], ["O", 0.7105, 0.2098, 0.3195], ["O", 0.8165, 0.5033, 0.4655], ["Hf", 0.2307, 0.5966, 0.2421], ["N", 0.1931, 0.6532, 0.6201], ["O", 0.2859, 0.7757, 0.2987], ["Nb", 0.3461, 0.7399, 0.5103], ["O", 0.0728, 0.5602, 0.3227], ["O", 0.7078, 0.331, 0.9302], ["N", 0.4207, 0.6933, 0.659], ["N", 0.0216, 0.7842, 0.495], ["Hf", 0.0825, 0.0568, 0.8659], ["O", 0.0463, 0.0062, 0.3659], ["O", 0.6349, 0.3682, 0.6496], ["N", 0.3813, 0.4865, 0.2015], ["O", 0.1583, 0.1283, 0.547], ["Nb", 0.0771, 0.9379, 0.5348], ["O", 0.2489, 0.993, 0.9055], ["O", 0.3368, 0.2579, 0.4709], ["N", 0.3925, 0.8284, 0.0572], ["Hf", 0.0496, 0.0344, 0.1804], ["O", 0.8762, 0.0387, 0.1347], ["O", 0.318, 0.0389, 0.3347], ["Hf", 0.9766, 0.7334, 0.0683], ["O", 0.9669, 0.8361, 0.2212], ["N", 0.3722, 0.425, 0.6511], ["Nb", 0.5256, 0.3947, 0.2309], ["N", 0.6794, 0.674, 0.665], ["O", 0.2213, 0.756, 0.8341], ["N", 0.8014, 0.5557, 0.8801], ["O", 0.9614, 0.3879, 0.9684], ["N", 0.7434, 0.9756, 0.3446], ["N", 0.1137, 0.3767, 0.5071], ["Hf", 0.227, 0.2962, 0.6452], ["N", 0.7723, 0.7478, 0.4208], ["N", 0.5193, 0.2298, 0.1796], ["O", 0.573, 0.4, 0.3992], ["O", 0.6949, 0.1361, 0.04], ["O", 0.0262, 0.6453, 0.8735], ["Nb", 0.2315, 0.831, 0.981], ["Nb", 0.3156, 0.5645, 0.727], ["Nb", 0.3473, 0.4318, 0.0209], ["Nb", 0.1001, 0.5474, 0.4943], ["N", 0.8939, 0.9898, 0.5372], ["Hf", 0.0584, 0.3158, 0.109], ["Nb", 0.3494, 0.9121, 0.2298], ["O", 0.1551, 0.4341, 0.7598], ["Hf", 0.9787, 0.4701, 0.8023], ["O", 0.164, 0.7037, 0.0935], ["Hf", 0.3655, 0.0717, 0.5058], ["O", 0.6493, 0.9157, 0.08], ["N", 0.8952, 0.2402, 0.4473], ["Hf", 0.7972, 0.3729, 0.3425], ["O", 0.834, 0.7999, 0.9743], ["O", 0.4886, 0.7134, 0.4124], ["Nb", 0.8192, 0.9516, 0.7038], ["N", 0.6886, 0.9245, 0.8216], ["O", 0.2527, 0.9002, 0.5289], ["O", 0.448, 0.9405, 0.8021], ["O", 0.4661, 0.9032, 0.5349], ["O", 0.9037, 0.3625, 0.1936], ["O", 0.5294, 0.4212, 0.0372], ["Nb", 0.058, 0.7293, 0.7263], ["O", 0.3455, 0.5499, 0.9007], ["O", 0.8977, 0.0488, 0.8397], ["O", 0.1826, 0.1854, 0.7919], ["Nb", 0.7171, 0.2781, 0.7579], ["Nb", 0.8848, 0.8704, 0.3751], ["Hf", 0.6084, 0.8519, 0.4162], ["N", 0.8773, 0.7834, 0.7161], ["O", 0.2731, 0.5896, 0.4252], ["O", 0.7472, 0.1364, 0.6671], ["O", 0.5722, 0.7385, 0.8819], ["O", 0.1829, 0.447, 0.0985], ["Nb", 0.8142, 0.6477, 0.5642]]}, "structure_after_r2scan": {"lattice_angstrom": [[11.413, 0.0, 0.145], [0.0, 10.738, -0.342], [0.145, -0.342, 11.076]], "sites_fractional": [["O", 0.2165, 0.9606, 0.1396], ["Hf", 0.8112, 0.4569, 0.0469], ["Hf", 0.3707, 0.1097, 0.8476], ["Hf", 0.7558, 0.1203, 0.482], ["O", 0.0719, 0.1518, 0.0235], ["O", 0.8688, 0.3394, 0.7312], ["O", 0.5535, 0.1472, 0.5007], ["Hf", 0.5588, 0.8218, 0.695], ["Hf", 0.6301, 0.0862, 0.2193], ["Nb", 0.7542, 0.7056, 0.8326], ["O", 0.8851, 0.604, 0.1241], ["N", 0.981, 0.5796, 0.6319], ["Hf", 0.7928, 0.9916, 0.9864], ["Nb", 0.5262, 0.888, 0.9663], ["O", 0.4802, 0.0646, 0.9969], ["O", 0.3597, 0.1301, 0.6715], ["O", 0.5119, 0.9527, 0.2885], ["O", 0.5539, 0.201, 0.8257], ["Nb", 0.0534, 0.2109, 0.4238], ["N", 0.366, 0.2724, 0.9616], ["Nb", 0.5578, 0.2452, 0.998], ["Hf", 0.4905, 0.3322, 0.5409], ["O", 0.0618, 0.9001, 0.9886], ["O", 0.6925, 0.4494, 0.2019], ["N", 0.0886, 0.2138, 0.2551], ["O", 0.6746, 0.9125, 0.5844], ["O", 0.0842, 0.9176, 0.7069], ["O", 0.6986, 0.2231, 0.3325], ["O", 0.8207, 0.5041, 0.4607], ["Hf", 0.2265, 0.5957, 0.2377], ["N", 0.1943, 0.6505, 0.6201], ["O", 0.2881, 0.7753, 0.2937], ["Nb", 0.3556, 0.7291, 0.5066], ["O", 0.0771, 0.543, 0.3223], ["O", 0.7118, 0.3267, 0.9337], ["N", 0.422, 0.6834, 0.6536], ["N", 0.012, 0.7827, 0.4878], ["Hf", 0.0862, 0.0517, 0.8636], ["O", 0.0496, 0.009, 0.3666], ["O", 0.6304, 0.3735, 0.6499], ["N", 0.3826, 0.5022, 0.196], ["O", 0.1322, 0.1273, 0.558], ["Nb", 0.0907, 0.9327, 0.5235], ["O", 0.2485, 0.989, 0.9055], ["O", 0.3413, 0.2472, 0.4887], ["N", 0.3917, 0.8278, 0.0547], ["Hf", 0.0487, 0.032, 0.1744], ["O", 0.8834, 0.0471, 0.1268], ["O", 0.3037, 0.0399, 0.3461], ["Hf", 0.976, 0.7352, 0.0588], ["O", 0.9668, 0.8458, 0.2167], ["N", 0.3681, 0.4168, 0.6651], ["Nb", 0.5235, 0.4131, 0.2333], ["N", 0.6919, 0.6673, 0.6598], ["O", 0.2162, 0.7467, 0.8329], ["N", 0.8026, 0.5542, 0.8815], ["O", 0.9689, 0.3935, 0.9652], ["N", 0.7385, 0.9782, 0.3429], ["N", 0.1208, 0.3679, 0.5082], ["Hf", 0.2247, 0.2836, 0.6481], ["N", 0.7734, 0.7475, 0.4134], ["N", 0.5139, 0.2398, 0.1861], ["O", 0.5343, 0.4274, 0.4037], ["O", 0.6892, 0.143, 0.0556], ["O", 0.0196, 0.6529, 0.8706], ["Nb", 0.2341, 0.8266, 0.9851], ["Nb", 0.3095, 0.5675, 0.7321], ["Nb", 0.3535, 0.437, 0.0192], ["Nb", 0.1052, 0.539, 0.4928], ["N", 0.8893, 0.9907, 0.5351], ["Hf", 0.0618, 0.3196, 0.1078], ["Nb", 0.3464, 0.9158, 0.2318], ["O", 0.1503, 0.4352, 0.7581], ["Hf", 0.9779, 0.4692, 0.7991], ["O", 0.1589, 0.7046, 0.091], ["Hf", 0.3909, 0.0641, 0.5025], ["O", 0.6446, 0.9201, 0.0835], ["N", 0.8922, 0.2437, 0.4411], ["Hf", 0.8053, 0.3714, 0.3323], ["O", 0.8354, 0.8061, 0.9762], ["O", 0.4919, 0.7067, 0.4008], ["Nb", 0.8172, 0.9562, 0.7028], ["N", 0.6914, 0.9244, 0.8222], ["O", 0.2552, 0.8876, 0.5235], ["O", 0.4529, 0.9265, 0.8083], ["O", 0.4708, 0.893, 0.5416], ["O", 0.9008, 0.3582, 0.18], ["O", 0.5299, 0.4246, 0.0342], ["Nb", 0.0624, 0.7306, 0.7225], ["O", 0.3457, 0.5566, 0.9023], ["O", 0.9013, 0.0457, 0.842], ["O", 0.1817, 0.1846, 0.7987], ["Nb", 0.7135, 0.2909, 0.7582], ["Nb", 0.8813, 0.8751, 0.3758], ["Hf", 0.613, 0.847, 0.4148], ["N", 0.8814, 0.7879, 0.7154], ["O", 0.2719, 0.5872, 0.4181], ["O", 0.7416, 0.1383, 0.671], ["O", 0.5825, 0.7317, 0.8793], ["O", 0.19, 0.4474, 0.0969], ["Nb", 0.8268, 0.6578, 0.5572]]}, "run_times": ["r²SCAN and HSE06 on the channel's crystal in our DFT code (4 atoms): 11 s on 16 vCPUs (Intel Xeon).", "melt, quench and vibrations of the glass with PET-MAD, 6 runs (101 atoms): 1,695 to 5,231 s each on 4 vCPUs (AMD EPYC).", "r²SCAN relaxation of the glass in our DFT code, 6 runs (101 atoms): 303 to 1,516 s each on 16 vCPUs (Intel Xeon).", "levels of the glass in our DFT code, once with HSE06 and twice with dielectric-dependent PBE0, 6 runs (101 atoms): 376 to 918 s each on 16 vCPUs (Intel Xeon).", "melt and quench of the insulator on the channel with PET-MAD, 10 runs (282 atoms): 659 to 2,137 s each on 16 vCPUs (AMD EPYC, Intel Xeon).", "r²SCAN relaxation of the stack in our DFT code, 10 runs (372 atoms): 440 to 1,296 s each on 16 vCPUs (Intel Xeon)."]}